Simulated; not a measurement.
{"property": "binding energies and charge levels of a defect pair", "host": "litharge-type SnO", "formula": "SnO", "space_group": "P4/nmm", "defect": "Ga on a site of Sn next to a vacancy of O", "symbol": "Ga_Sn–v_O", "method": "The defects' values and the gaps are calculated by DFT, and not measured. The main ones are the hybrid HSE06's, with r²SCAN's beside them where those were obtained. The program is the DFT code, a plane-wave PAW code, at 420 eV, with one mean-value k-point in each supercell. In every functional the cell is held at r²SCAN's lattice, and the host's sites and the distances between them are r²SCAN's. At each charge r²SCAN relaxed many starts in the small cell (sites, bonds made or broken, spins and random moves), and the best of those in the main cell. HSE06 then relaxed the best few at the charges that might be stable, with further starts where a carrier might settle on one atom. Charged cells have Kumagai and Oba's correction (Phys. Rev. B 89, 195205), by our own code, with the static permittivity. Band edges are the perfect crystal's in the same functional, a hybrid's from a coarse mesh plus r²SCAN's change to a fine one, and they aren't shifted to the measured gap. As a check of the size, r²SCAN's lowest structures were relaxed again in the large cell. There is no spin–orbit coupling, dispersion term or vibrational energy. Each run's spin is collinear and fixed. Open shells with no net spin were tried only on dangling bonds in a covalent crystal, or where some moments had turned over by themselves. Holes on separate anions were mostly tried only with parallel spins, so their net spin is undecided.", "known_error": "Against 60 measured levels of pairs, most of them in Si and none a deep one in an oxide, this method's HSE06 missed by 0.09 eV on average and by at most 0.42, so close levels or spins may be in the wrong order, and 14 of the 60 came out metastable or at or beyond a band's edge. Against 18 measured binding energies HSE06 missed by 0.21 eV on average and by at most 0.74, nearly always binding too strongly. Other functionals' values weren't checked against measurements. Levels in wide-gap oxides and nitrides are probably less sure, since they move with the share of exact exchange. The large cell moved about 95% of r²SCAN's levels and bindings by 0.09 eV or less, though it tends to move a layered host's further. Searching 61 defects again, with three times the random moves, found a lower state in HSE06 for 5 of them, by 0.2 to 0.5 eV, and at 7 of 183 stable charges.", "definitions": "The two parts are nearest neighbours of their kinds of site, and an interstitial lies beside its partner or on an atom beside it. A binding energy is the separate parts' energy less the pair's, so it's positive where they attract. At a fixed charge the parts share it in the cheapest way that their counted states allow, which may leave a hole (h⁺) or an electron (e⁻) to the crystal. At a given Fermi level each has its own stable charge, and electrons come and go at that level. A neutral defect is the lowest of its neutral state and its charged ones with their carriers given to the crystal, at the band's edge or self-trapped. Each charge has the lowest sites, shape and spin that were found for it, so a level may join states on unlike sites. Levels are thermodynamic. Stable charges, structures and unlabelled values are HSE06's. A level at or just beyond an edge is of a localised state, and may lie inside the real gap, above all where HSE06's is too narrow. Another functional's values are for the same charges, from its own valence band, and may lie outside its own gap. They're left out where no such state was obtained in it, or its lowest isn't counted. A state isn't counted if a carrier has over 30% of its weight spread on the far half of the atoms, so shallow, hydrogen-like levels are missing, and such a donor or acceptor shows as charged across the gap. Nor is one in which the host breaks down at an extreme charge, by joining its anions with more holes than the parts bring or by further atoms leaving their sites, though most that have a milder charge's shape do count, as do most pairs with v_O at +2. Such states weren't searched in full. A state's energy is its cell's less the perfect cell's, with its electrons exchanged at the valence band's top and no reservoir for its atoms. Its nearest atoms are in Å from its middle. An atom's moment is the spin in its share of the cell, which can be a neighbour's dangling bond's. A small v is a vacancy.", "notes_with_values_in_HSE06_unless_they_name_another_method": [], "band_gap_eV": {"HSE06": 0.61, "r2SCAN": 0.37}, "binding_energies": {"at_fixed_charge": [{"reaction": "Ga_Sn(-1) + v_O(+2) → Ga_Sn–v_O(+1)", "binding_eV": {"HSE06": 0.71, "r2SCAN": 0.72, "r2SCAN_in_the_large_cell": 0.7}}, {"reaction": "Ga_Sn(-1) + v_O(0) → Ga_Sn–v_O(-1)", "binding_eV": {"HSE06": 0.17, "r2SCAN": 0.18, "r2SCAN_in_the_large_cell": 0.16}}], "by_fermi_level_in_HSE06": [{"fermi_level": "the valence band's top", "reaction": "Ga_Sn(+1) + v_O(+2) + 2 e⁻ → Ga_Sn–v_O(+1)", "binding_eV": {"HSE06": 0.32}}, {"fermi_level": "mid-gap", "reaction": "Ga_Sn(-1) + v_O(0) → Ga_Sn–v_O(+1) + 2 e⁻", "binding_eV": {"HSE06": 0.65}}, {"fermi_level": "the conduction band's bottom", "reaction": "Ga_Sn(-1) + v_O(0) → Ga_Sn–v_O(-1)", "binding_eV": {"HSE06": 0.17}}], "between_neutral_defects_in_HSE06": {"binding_eV": {"HSE06": 0.42}, "with_their_carriers_in_the_crystal": []}}, "stable_charges_in_HSE06": [1, -1], "charge_transition_levels": [{"transition": "(+1/-1)", "above_valence_band_eV": {"HSE06": 0.54, "r2SCAN": 0.31, "r2SCAN_in_the_large_cell": 0.33}, "below_conduction_band_in_HSE06_eV": 0.07}], "levels_of_metastable_charges_between": [{"transition": "(+1/0)", "above_valence_band_eV": {"HSE06": 0.61, "r2SCAN": 0.34}, "below_conduction_band_in_HSE06_eV": 0.0}, {"transition": "(0/-1)", "above_valence_band_eV": {"HSE06": 0.47, "r2SCAN": 0.29}, "below_conduction_band_in_HSE06_eV": 0.14}], "parts_alone": {"Ga_Sn": {"stable_charges_in_HSE06": [1, 0, -1], "charge_transition_levels": [{"transition": "(+1/0)", "above_valence_band_eV": {"HSE06": 0.16}, "below_conduction_band_in_HSE06_eV": 0.45}, {"transition": "(0/-1)", "above_valence_band_eV": {"HSE06": 0.23}, "below_conduction_band_in_HSE06_eV": 0.39}]}, "v_O": {"stable_charges_in_HSE06": [2, 0], "charge_transition_levels": [{"transition": "(+2/0)", "above_valence_band_eV": {"HSE06": 0.28, "r2SCAN": 0.05, "r2SCAN_in_the_large_cell": 0.06}, "below_conduction_band_in_HSE06_eV": 0.34}], "levels_of_metastable_charges_between": [{"transition": "(+2/+1)", "above_valence_band_eV": {"HSE06": 0.35, "r2SCAN": 0.09, "r2SCAN_in_the_large_cell": 0.12}, "below_conduction_band_in_HSE06_eV": 0.26}, {"transition": "(+1/0)", "above_valence_band_eV": {"HSE06": 0.2, "r2SCAN": 0.0, "r2SCAN_in_the_large_cell": 0.01}, "below_conduction_band_in_HSE06_eV": 0.41}]}}, "states": [{"method": "HSE06", "charge": 1, "stable_for_fermi_levels_eV": [0.0, 0.54], "net_spin_μB": 0, "structure": "One Ga lies on a 4-fold site of Sn, with 3 O at 2.04 to 2.35 Å. A 4-fold site of O is empty, 2.42 Å from the Ga.", "energy_eV": {"HSE06": 2812.992}, "of_which_Kumagai_Oba_correction_eV": -0.03, "nearest_atoms": ["Ga -1.04 0.01 -0.62", "O -2.74 -0.04 0.50", "O -0.71 1.76 0.61", "O -0.73 -1.93 0.67", "O 2.71 -1.68 0.60", "Sn 3.03 0.01 -0.65", "O 2.69 1.73 0.61", "Sn 0.99 2.07 1.86", "Sn 1.02 -2.12 1.86"]}, {"method": "HSE06", "charge": 0, "stable_for_fermi_levels_eV": null, "net_spin_μB": 1, "structure": "One Ga lies on a 4-fold site of Sn, with 3 O at 2.09 to 2.19 Å. A 4-fold site of O is empty, 2.49 Å from the Ga. Its largest moments, in μB, are 0.23 on Sn, 0.19 on Sn and 0.14 on Sn.", "energy_eV": {"HSE06": 2813.604}, "of_which_Kumagai_Oba_correction_eV": 0}, {"method": "HSE06", "charge": -1, "stable_for_fermi_levels_eV": [0.54, 0.61], "net_spin_μB": 0, "structure": "One Ga lies on a 4-fold site of Sn, with 3 O at 2.11 to 2.18 Å. A 4-fold site of O is empty, 2.42 Å from the Ga.", "energy_eV": {"HSE06": 2814.079}, "of_which_Kumagai_Oba_correction_eV": 0.189, "nearest_atoms": ["Ga 0.02 -1.03 0.63", "Sn -1.76 1.07 -1.74", "Sn 1.76 1.05 -1.72", "Sn 0.03 2.84 0.43", "O -0.02 -2.81 -0.51", "O -1.77 -0.77 -0.59", "O 1.81 -0.84 -0.60", "O -1.96 2.99 -0.61", "O 2.03 3.06 -0.63"]}], "search": {"charges_tried": [-3, -2, -1, 0, 1, 2, 3], "r2SCAN_relaxations_in_the_small_cell": 305, "r2SCAN_relaxations_in_the_main_cell": 33, "HSE06_relaxations": 4}, "host_crystal": {"lattice": "relaxed in r²SCAN", "primitive_cell_Å": ["3.8076 0.0000 0.0000", "0.0000 3.8076 0.0000", "0.0000 0.0000 4.9395"], "atoms_Å": ["Sn 0.9519 0.9519 1.1471", "Sn 2.8557 2.8557 3.7924", "O 2.8557 0.9519 0.0000", "O 0.9519 2.8557 0.0000"], "static_permittivity_in_r2SCAN_xx_yy_zz": [20.8, 20.8, 11.6], "supercells": {"small": {"atoms": 72, "nearest_image_Å": 11.3}, "main": {"atoms": 120, "nearest_image_Å": 13, "matrix": [[-1, -2, 2], [2, 1, 2], [-2, 3, 0]], "k_point": [0.23, -0.23, -0.25]}, "large": {"atoms": 240, "nearest_image_Å": 17}}}, "run_times": ["search of many r²SCAN relaxations, four at a time, in the small cell, 12 runs (71 to 72 atoms): 755 to 1,531 s each on 16 vCPUs (AMD EPYC).", "r²SCAN relaxation, in the main cell, 34 runs: 53 to 284 s each on 8 vCPUs (AMD EPYC).", "HSE06 band edges, in the primitive cell (4 atoms): 7 s on 32 vCPUs (AMD EPYC).", "r²SCAN band edges, in the primitive cell, 2 runs (4 atoms): 6 to 8 s each on 32 vCPUs (AMD EPYC).", "HSE06 relaxation, in the main cell, 5 runs: 6 to 12 s each on one H100.", "r²SCAN relaxation, in the large cell, 3 runs: 5 to 6 s each on one H100."]}